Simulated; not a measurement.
{"formula": "LiAsSe2", "space_group": "Cc", "property": "point defect", "of": {"defect": "Se vacancy", "site": ["Se", "4a", 0.0136, 0.2634, 0.5193]}, "method": {"name": "DD-RSH-CAM supercell at one k-point, with the atoms held where r²SCAN left them after a search in PBEsol, and corrected for its size", "program": "VASP 6.6.1, with our DFT code for the band gap and the permittivities, our DFT code for the step to the valence-band top, and pydefect 0.10.1 for the correction", "known_error": "Seven anion vacancies' levels were 0.2 eV from measured ones on average. Any check of this hybrid's levels against measurement, here or in the notes, used r²SCAN's step from the supercell's highest filled level to the valence-band top. None was repeated with the hybrid's own step, which is used here. That step is calculated in our DFT code, and is taken to be the same in VASP."}, "notes": ["Only the nearest neighbours are listed, so longer bonds may be left out."], "caution": "Some of these results are doubtful; see the notes after them.", "structure": {"cell": {"a": 12.48, "b": 5.612, "c": 5.637, "beta": 112.72}, "sites": [["Li", "4a", 0, 0.2323, 0], ["As", "4a", 0.2155, 0.283, 0.6711], ["Se", "4a", 0.0136, 0.2634, 0.5193], ["Se", "4a", 0.2574, 0.2869, 0.2768]], "relaxed_in": "r²SCAN", "starting_structure": "a measured one from the Crystallography Open Database"}, "values": {"host_band_gap_eV": 1.39, "stable_charges": [2, 1, 0], "further_charges_may_be_stable": true, "transition_levels": [{"charges": "+2/+1", "above_valence_band_eV": 0.62, "below_conduction_band_eV": 0.77}, {"charges": "+1/0", "above_valence_band_eV": null, "below_conduction_band_eV": null}]}, "ground_state": {"method": "r²SCAN", "program": "our DFT code", "energy_above_hull_meV_per_atom": 0, "magnetic_order": "none"}, "notes_on_the_results": {"notes": ["Charges from +2 to 0 were calculated, in a supercell of 48 atoms whose images lie 10.7 Å apart. There, at one mean-value k-point, away from Γ, VASP relaxed ten defect structures with PBEsol, and then, with r²SCAN, the best at each charge that the defect held. A relaxation stops, often at its first step in the second functional, once it is predicted to gain under 4 meV more in the first or 8 meV in the second, and that gain is counted. One that runs out of steps may have up to 50 meV left. The size correction (after Kumagai and Oba) uses a static permittivity of 10.9 to 18.7 by axis. Of two sites it is on the one that is lowest at a charge of +2, by 0.40 eV in PBEsol. Its other charges were started only there, and on another site its levels may differ.", "VASP then ran DD-RSH-CAM on three of the defect's structures and on the perfect cell, with the atoms held. Those are the states that were stable in r²SCAN or might become so, and the hybrid hasn't tested any other charge. The valence-band top is the perfect cell's highest level, moved by DD-RSH-CAM's own step from its k-point to the true top, and the gap of 1.4 eV is DD-RSH-CAM's by our DFT code. The step from the perfect cell's highest filled level to the valence-band top is 0.14 eV, by two DD-RSH-CAM runs in our DFT code on r²SCAN's structures: the perfect supercell at its one k-point, and the crystal's own cell on a k-mesh. Having only one k-point shifts that level, usually downwards through the exact exchange, and counting the step from it cancels that error. DD-RSH-CAM's share of exact exchange falls from 100% at short range to 11% at long range, which is the inverse of the crystal's electronic permittivity, and is half way between at 0.4 Å.", "A carrier that is widely spread in r²SCAN isn't shown to be localised in the hybrid. In so small a cell its exchange with itself and the size correction then make its level too deep, so that isn't settled.", "As the Fermi level rises through the gap, the defect's charge goes from +2 to +1, then 0. (+2/+1) lies 0.62 eV above the valence-band top and 0.77 eV below the conduction-band bottom. (+1/0) isn't settled, and came out 1.04 eV above the valence-band top and 0.35 eV below the conduction-band bottom. No negative state was found to be stable in the gap.", "Counting from the valence-band top, the study from r²SCAN's energies, in HSE06's gap of 1.3 eV, has (+2/+1) at 0.50 eV; (+1/0) at 1.13 eV. That puts (+2/+1) 0.78 eV and (+1/0) 0.16 eV below HSE06's conduction-band bottom.", "At a charge of +2, one As atom nearby moves 1.0 Å away from the site, and then has 3 Se at 2.39 to 2.48 Å. At a charge of +1, with one unpaired electron and 71% of the atoms' spin on one As, its nearest As (at first 2.33 Å away) moves about 0.15 Å inwards, and its 3 nearest Li (at first 2.79 to 2.83 Å away) move about 0.3 Å outwards. At a charge of 0, its nearest As (at first 2.33 Å away) moves about 0.4 Å inwards, and its 3 nearest Li (at first 2.79 to 2.83 Å away) move about 0.3 Å outwards.", "No run was made at a negative charge, since the search stops where PBEsol shows no level of the defect's own for more electrons, so such a state isn't ruled out.", "The study in r²SCAN has these doubts, which the hybrid hasn't tested. With the Fermi level at the conduction-band bottom, As on Se's site and a distant vacancy of As together cost 0.7 eV less, so there this vacancy may turn into such a pair.", "The remaining notes are on the crystal's structure and ground state.", "Learned potentials relaxed some other structures of this formula and put them higher, and DFT didn't calculate them, so one may still be lower.", "At its size, the gap in r²SCAN is typically 20 to 40% too narrow, by our tests, and can be under half the real one."]}, "run_times": {"this_property": ["Our DFT code, r²SCAN DFPT permittivity and Born charges with their ground state (8 atoms, 128 k-points, 432-point k-mesh for the density and further k-points of its own for the field's response): 2.6 min on 16 vCPUs (AMD EPYC).", "Our DFT code, RPA@r²SCAN dielectric matrix at one q-point with its ground state (8 atoms, 4 k-points, 759 empty bands, 150 eV screening cutoff): 12 s on 16 vCPUs (AMD EPYC).", "Our DFT code, DD-RSH-CAM single point (8 atoms, 100 k-points): 98 s on 16 vCPUs (AMD EPYC).", "Our DFT code, DD-RSH-CAM's screened stand-in single point with band energies (8 atoms, 100 k-points, bands at 3 k-points): 2.2 min on 16 vCPUs (AMD EPYC).", "Our DFT code, r²SCAN single point (8 atoms, 48 k-points): 11 s on 4 vCPUs (AMD EPYC).", "Our DFT code, HSE06 single point with band energies (8 atoms, 100 k-points, bands at 3 k-points): 2.2 min on 16 vCPUs (AMD EPYC).", "Our DFT code, r²SCAN single point with band energies (8 atoms, 5×5×5 k-mesh, bands at 4 k-points): 14 s on 4 vCPUs (AMD EPYC).", "Our DFT code, r²SCAN DFPT Γ-point phonons, permittivity and Born charges with their ground state (8 atoms, 128 k-points, 432-point k-mesh for the density and further k-points of its own for the field's response): 2.6 min on 16 vCPUs (AMD EPYC).", "pydefect, finite-size charge corrections, 9 runs: 2 to 4 s each on 4 vCPUs, summing to 22 s.", "Our DFT code, DD-RSH-CAM single point of the perfect supercell for the step to the valence-band top (48 atoms, 1 k-point): 16 s on 16 vCPUs (Intel Xeon).", "Our DFT code, DD-RSH-CAM single point with band edges for the step to the valence-band top (8 atoms, 125 k-points): 24 s on 16 vCPUs (Intel Xeon).", "Its runs, timed or not, include those on the perfect crystal, and the semilocal search for the defect's structures."]}}